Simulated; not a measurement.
{"formula": "Cs2NpBr4F2", "space_group": "C2/m", "property": "band gap", "method": {"name": "HSE06, without phonons or spin–orbit coupling", "program": "dft", "known_error": "We have no test on such magnets, and in our tests on four magnetic dioxides of actinides HSE06 missed the measured gap by 0.3 eV on average."}, "notes": ["The least direct gap is taken within one spin.", "Spin–orbit coupling, which is left out, splits a partly filled f shell, and may change this gap markedly.", "Coordinates of k are in the reciprocal axes of the conventional cell.", "The remaining notes are on the crystal's structure and ground state.", "A partly filled 5f shell has several states in r²SCAN, and a calculation can end in one that is up to 0.1 eV per atom above the lowest, with another gap and another ranking of the magnetic orders.", "The ground state's moments on neptunium are the spins alone, without the orbital moments that spin–orbit coupling brings. The real moments on neptunium, and their order, may be quite different, or they may vanish.", "r²SCAN puts the filled 5f levels of neptunium too high and the empty ones too low, so the real gap may be much wider than r²SCAN's, as it was by 1.5 to 2 eV in our tests of three dioxides.", "r²SCAN+rVV10 can choose the wrong magnetic order, or give one to a crystal that really has none."], "caution": "The crystal's structure or ground state is in some doubt; see the notes after the results.", "values": {"band_gap_eV": 3.18, "gap_type": "indirect", "valence_top_at": "zone-boundary point k = (0, 0, 0.5)", "conduction_bottom_at": "zone-boundary point k = (0.5, 0.5, 0)", "least_direct_gap_eV": 3.26, "least_direct_gap_at": "zone-boundary point k = (0, 0, 0.5)", "band_gap_with_spin_orbit_eV": null}, "structure": {"cell": {"a": 12.286, "b": 7.949, "c": 6.092, "beta": 102.36}, "sites": [["Cs", "4i", 0.3315, 0, 0.6717], ["Np", "2a", 0, 0, 0], ["Br", "8j", 0.1017, 0.2543, 0.7958], ["F", "4i", 0.1373, 0, 0.2698]], "relaxed_in": "r²SCAN+rVV10", "starting_structure": "a calculated one from the Alexandria database"}, "ground_state": {"method": "r²SCAN+rVV10", "program": "dft", "energy_above_hull_meV_per_atom": 41, "band_gap_eV": 1.73, "band_gap_with_spin_orbit_eV": 1.61, "magnetic_order": "ferromagnetic", "kind_of_order_is_decided_in_this_method": false}, "notes_on_the_results": {"notes": ["Both edges belong to the majority spin.", "HSE06 with spin–orbit coupling isn't set up here for magnets. The change that the coupling makes in r²SCAN+rVV10 would leave a gap of 3.06 eV, but what it does to this partly filled shell there needn't hold in HSE06.", "The remaining notes are on the crystal's structure and ground state.", "The magnetic order is undecided, since the lowest states are too close to rank with confidence.", "The magnetic order is in doubt, since the runs that ranked the orders may have filled the orbitals differently.", "A run with spin–orbit coupling can settle in several states, so it was started both afresh and from the saved density of a run without the coupling. The start from the density gives the values with the coupling, since it ended 165 meV per Np atom below the fresh start, which had a gap of 1.43 eV. These starts can't rule out a still lower state. Each run that read the density was on the DFT code, and its time includes a repeat of the run that saved it."]}, "run_times": {"this_property": ["HSE06 single point with band energies, 2 runs (9 atoms, 36 k-points, bands at 5 k-points, spin-polarised): 2.1 to 2.8 min each on 16 vCPUs (Intel Xeon).", "PBEsol+U single point, 2 runs (9 atoms, 9 k-points, spin-polarised): 6 to 12 s each on 4 vCPUs (Intel Xeon).", "PBEsol+U search for the lowest filling of the orbitals (9 atoms, 9 k-points, spin-polarised, light settings): 45 s on 4 vCPUs (Intel Xeon).", "Together these used 84 vCPU-minutes."]}}